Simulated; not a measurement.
{"formula": "BiSbTe3", "space_group": "P2/m", "property": "a dopant's or impurity's charge states, levels and formation energy", "of": {"defect": "Br on Te's site", "site": ["Te", "1e", 0.5, 0.5, 0]}, "series": ["Guests on Te's site in BiSbTe3 (P2/m)", "Br on Te's site in different crystals"], "results": {"r²SCAN+rVV10": {"method": {"name": "r²SCAN+rVV10 supercell at one k-point, searched from several starting structures in PBEsol, corrected for its size, and set against HSE06's band edges, with the energies of the states that are stable or nearly so from a larger supercell of 100 atoms at four k-points", "program": "VASP 6.6.1 for the supercells and the alignment of the band edges, and our DFT code for the host's permittivities, gap in HSE06 and competing phases, with our own scripts for the search, the relaxations and the size correction", "known_error": "As it's run here, 16 levels of single donors were 0.12 eV from measured ones on average, or 39% of their mean depth. It gave no value for 4 more, which may be the harder ones. For impurities of all sorts it missed our pass mark in Ge, since it lacked over a fifth of the levels and it often mistook the change from one guest to another: 29 levels were 24% of the gap off on average, and mostly too high. The tests of the method as it's run here weren't blind: the calculation, and our rules for which values count, were refined after results on those cases had been seen, though nothing was fitted to them. With earlier builds and no larger supercell, a blind test missed our pass mark on 20 donors, whose depths were 0.15 eV from measured ones on average (75% of the mean depth). Formation energies were checked only for 8 interstitial 3d metals in Si, and were 0.43 eV (16%) from measured ones on average, and mostly too low.", "formation_energies": "They are VASP's, all lowered by 0.01 eV, which is our DFT code's difference from it on single points at a charge of +1, each with its own elements. That is because VASP's PAW files here are lighter."}, "values": {"host_band_gap_in_HSE06_eV": 0.6, "stable_charges": [1, 0], "further_charges_may_be_stable": true, "transition_levels": [{"charges": "+1/0", "rests_on": "a hydrogen-like model with r²SCAN's band mass", "above_valence_band_eV": 0.6, "below_conduction_band_eV": 0.0, "kind": "shallow donor"}], "formation_energy_with_fermi_level_at_valence_band_top_eV": {"+1": 0.01, "0": 0.61}, "formation_energy_with_fermi_level_in_mid_gap_eV": 0.31, "growth_for_these_energies": {"favours_the_defect": "most", "chemical_potentials_from_elements_at_0_K_eV": {"Br": -1.08, "Te": -0.22}, "in_equilibrium_with": ["Br₂ gas at 1000 K and 1 bar", "elemental Sb", "solid Sb₂Te₃ from the Materials Project"]}}, "bader_charges": {"method": "Bader's partition of r²SCAN+rVV10's density in our DFT code, on VASP's structures and spins, in units of e. They are usually much smaller than formal charges.", "by_the_cell's_charge": {"+1": {"guest": -0.63, "atom_that_it_replaces": -0.61, "nearest_neighbours": [{"element": "Bi", "count": 4, "mean_charge": 0.8, "in_the_perfect_crystal": 0.77}, {"element": "Sb", "count": 2, "mean_charge": 0.64, "in_the_perfect_crystal": 0.6}]}}}, "second_code": {"method": "Our DFT code repeated the stable states in r²SCAN+rVV10 as single points on VASP's structures and spins, with its own PAW files and its own energies of the elements. It then searched each for a lower electronic state, with the spin free and the atoms held. The structures, the band edges, any change in a larger supercell and any hydrogen-like estimate are taken from the first calculation, so those aren't checked.", "formation_energy_from_the_elements_in_mid_gap": {"VASP_eV": -0.54, "dft_eV": -0.55, "difference_as_percent": -2.0}, "search_by_charge": {"+1": "It found no state more than 0.05 eV lower."}}}, "HSE06": {"method": {"name": "HSE06 supercell at one k-point, with the atoms relaxed from where r²SCAN+rVV10 left them after a search in PBEsol, and corrected for its size, with r²SCAN+rVV10's changes of energy in a larger supercell of 100 atoms at four k-points", "program": "Our DFT code, after the semilocal runs in VASP 6.6.1, with our own scripts for the search, the relaxations and the size correction", "known_error": "As it's run here, 19 levels of single donors were 0.10 eV from measured ones on average, or 32% of their mean depth. It gave no value for 1 more, which may be the harder ones. For impurities of all sorts it missed our pass mark in Ge, since it lacked over a fifth of the levels and it often mistook the change from one guest to another: 30 levels were 24% of the gap off on average, and mostly too high. The tests of the method as it's run here weren't blind: the calculation, and our rules for which values count, were refined after results on those cases had been seen, though nothing was fitted to them. With an earlier build of VASP, no larger supercell and the atoms held, a blind test missed our pass mark on 20 donors, whose depths were 0.13 eV from measured ones on average (59% of the mean depth)."}, "values": {"host_band_gap_eV": 0.63, "stable_charges": [1, 0], "further_charges_may_be_stable": true, "transition_levels": [{"charges": "+1/0", "rests_on": "a hydrogen-like model with r²SCAN's band mass", "above_valence_band_eV": 0.63, "below_conduction_band_eV": 0.0, "kind": "shallow donor"}]}}, "DD-RSH-CAM": {"method": {"name": "DD-RSH-CAM supercell at one k-point, with the atoms relaxed from where r²SCAN+rVV10 left them after a search in PBEsol, and corrected for its size, with r²SCAN+rVV10's changes of energy in a larger supercell of 100 atoms at four k-points", "program": "Our DFT code, after the semilocal runs in VASP 6.6.1, with our own scripts for the search, the relaxations and the size correction", "known_error": "As it's run here, 20 levels of single donors were 0.15 eV from measured ones on average, or 50% of their mean depth, and mostly too deep. For impurities of all sorts it missed our pass mark in Ge, since it lacked over a fifth of the levels and it often mistook the change from one guest to another: 30 levels were 23% of the gap off on average, and mostly too high. The tests of the method as it's run here weren't blind: the calculation, and our rules for which values count, were refined after results on those cases had been seen, though nothing was fitted to them. With an earlier build of VASP, no larger supercell and the atoms held, a blind test missed our pass mark on 17 donors, whose depths were 0.19 eV from measured ones on average (79% of the mean depth)."}, "values": {"host_band_gap_eV": 0.47, "stable_charges": [1, 0], "further_charges_may_be_stable": true, "transition_levels": [{"charges": "+1/0", "rests_on": "a hydrogen-like model with r²SCAN's band mass", "above_valence_band_eV": 0.47, "below_conduction_band_eV": 0.0, "kind": "shallow donor"}]}}}, "agreement": "The functionals r²SCAN+rVV10, HSE06 and DD-RSH-CAM agree that this defect can turn positive (a donor level), and that it is stable at a charge of +1 and 0. A level counts here however deep it is, and needn't dope the crystal. Further charges may be stable in each. The one level that can be compared is (+1/0): r²SCAN+rVV10, HSE06 and DD-RSH-CAM make it shallow by the same hydrogen-like model, and differ by under 1% of the gap. These results aren't independent: the hybrids start from r²SCAN+rVV10's structures and spins, or from each other's, and try no other charge, and r²SCAN+rVV10 takes HSE06's band edges.", "formation_energy_from_the_elements_in_mid_gap": {"about": "The guest comes from its element at 0 K, and any atom that it replaces returns to its own, so no compound limits their chemical potentials. The Fermi level is in the middle of HSE06's gap, and each method has its own lowest charge there. The elements have r²SCAN's structures and magnetic orders in each method, but for weak moments and moves worth under 0.05 eV, and any change that r²SCAN found in a larger supercell is added in each. Unless it's noted otherwise, the r²SCAN and rev-vdW-DF2 values are VASP's, shifted by our DFT code's difference from it on single points in r²SCAN. The HSE06 value comes from the same code and supercells as its levels, with no dispersion forces. The rev-vdW-DF2 value comes from single points in VASP on r²SCAN's structures and spins, at each charge within 0.5 eV of the lowest in r²SCAN. HSE06's and rev-vdW-DF2's formation energies haven't been checked against measurements.", "r²SCAN+rVV10": {"program": "VASP, shifted towards our DFT code", "charge": 1, "energy_eV": -0.55}, "HSE06": {"program": "our DFT code", "charge": 1, "energy_eV": -0.54, "by_charge_with_fermi_level_at_valence_band_top_eV": {"+1": -0.86}}, "rev-vdW-DF2": {"program": "VASP, shifted towards our DFT code", "charge": 1, "energy_eV": -0.49}, "agreement": {"on_the_sign": "they agree", "spread_eV": 0.06, "spread_as_percent_of_the_mean_size": 11}}, "explaining_quantities": {"about": "These are for the first supercell, and the charges that came out stable, except those whose energy is only an estimate. Each functional relaxes from the last one's structure, and stops once it's predicted to gain under 8 meV more (16 in r²SCAN, after its first step), so distances may be a few hundredths of an Å off its own minimum, or still the last one's. One k-point can split bonds that should be equal, by as much as 6% for a soft centre in a narrow gap, and so a splitting of that size doesn't show a real distortion. A guest's move off its site may be false too. Orbitals are Kohn–Sham ones at the supercell's one k-point, which misses the band edges, and count from that functional's own valence-band top with no correction for the cell's charge, so they aren't transition levels. The nearest atoms needn't all be bonded.", "host_band_edges_on_r²SCAN+rVV10's_structure_with_the_mean_potentials_aligned": {"r²SCAN+rVV10": {"valence_band_top_eV": 0.0, "conduction_band_bottom_eV": 0.44}, "HSE06": {"valence_band_top_eV": -0.16, "conduction_band_bottom_eV": 0.44}}, "host_static_permittivity_in_r²SCAN_principal_values": [27.1, 157.0, 159.9], "r²SCAN+rVV10": {"moments_and_shares": "within VASP's atomic spheres", "nearest_atoms_of_the_replaced_atom_Å": {"Sb": [3.22, 3.22], "Bi": [3.22, 3.22, 3.24, 3.24]}, "by_charge": {"+1": {"no_atom_moved_in_this_functional": true, "nearest_atoms_Å": {"Bi": [3.26, 3.27, 3.27, 3.29], "Sb": [3.33, 3.33]}, "guest_off_its_site_Å": 0.01, "largest_move_of_a_host_atom_Å": 0.12, "the_cell's_moment_μB": 0, "highest_filled_orbital": {"eV": -0.21, "percent_on_the_guest": 0}, "lowest_empty_orbital": {"eV": 0.64, "percent_on_the_guest": 1}}}}, "HSE06": {"moments_and_shares": "Hirshfeld's and Voronoi's, in our DFT code", "nearest_atoms_of_the_replaced_atom_Å": {"Sb": [3.21, 3.21], "Bi": [3.21, 3.21, 3.23, 3.23]}, "by_charge": {"+1": {"nearest_atoms_Å": {"Bi": [3.27, 3.27, 3.28, 3.29], "Sb": [3.33, 3.33]}, "guest_off_its_site_Å": 0.0, "largest_move_of_a_host_atom_Å": 0.14, "the_cell's_moment_μB": 0, "highest_filled_orbital": {"eV": -0.2, "percent_on_the_guest": 0}, "lowest_empty_orbital": {"eV": 0.91, "percent_on_the_guest": 1}}}}, "DD-RSH-CAM": {"moments_and_shares": "Hirshfeld's and Voronoi's, in our DFT code", "nearest_atoms_of_the_replaced_atom_Å": {"Sb": [3.21, 3.22], "Bi": [3.22, 3.22, 3.24, 3.24]}, "by_charge": {"+1": {"nearest_atoms_Å": {"Bi": [3.27, 3.27, 3.28, 3.29], "Sb": [3.34, 3.34]}, "guest_off_its_site_Å": 0.0, "largest_move_of_a_host_atom_Å": 0.13, "the_cell's_moment_μB": 0, "highest_filled_orbital": {"eV": -0.22, "percent_on_the_guest": 1}, "lowest_empty_orbital": {"eV": 0.73, "percent_on_the_guest": 1}}}}}, "structure": {"host": {"relaxed_in": "r²SCAN+rVV10", "relaxed_by": "our DFT code", "cell": {"a": 7.526, "b": 4.339, "c": 10.692, "beta": 103.61}, "sites": [["Bi", "2m", 0.3967, 0, 0.1951], ["Sb", "2n", 0.1013, 0.5, 0.8084], ["Te", "1a", 0, 0, 0], ["Te", "1e", 0.5, 0.5, 0], ["Te", "2m", 0.2064, 0, 0.646], ["Te", "2n", 0.2771, 0.5, 0.3604]], "starting_structure": "an ordered model of a disordered alloy, made by putting other elements into a structure from the Materials Project or the Crystallography Open Database and relaxing it with the learned potential PET-OMat"}, "defect_in_r²SCAN+rVV10": {"supercell_vectors_Å": [[-7.526, 8.678, 0.004], [5.016, 4.339, 10.388], [2.51, 8.678, -10.393]], "the_16_nearest_atoms_from_the_guest_by_charge_Å": {"+1": [["Bi", 1.28, 2.17, -2.07], ["Bi", -1.29, -2.17, 2.08], ["Bi", 1.27, -2.2, -2.07], ["Bi", -1.28, 2.2, 2.08], ["Sb", 2.59, 0.01, 2.09], ["Sb", -2.59, -0.02, -2.09], ["Te", 0.0, 4.32, 0.02], ["Te", 0.0, -4.32, 0.0], ["Te", 3.75, 2.17, 0.02], ["Te", -3.75, -2.16, -0.01], ["Te", 3.76, -2.16, 0.0], ["Te", -3.76, 2.16, 0.01], ["Te", -1.35, -2.17, -3.71], ["Te", 1.35, 2.17, 3.72], ["Te", -1.35, 2.22, -3.7], ["Te", 1.35, -2.21, 3.71]]}}}, "notes": {"on all the methods": ["Charges from +1 to −1 were calculated, in a supercell of 50 atoms whose images lie 11.5 Å apart. There, at one mean-value k-point, away from Γ, VASP relaxed 39 defect structures with PBEsol, and then, with r²SCAN+rVV10, the best at each charge that the defect held. A relaxation stops, often at its first step in the second functional, once it is predicted to gain under 4 meV more in the first or 8 meV in the second (16 after its first step), and that gain is counted. One that runs out of steps may have up to 50 meV left. The size correction (after Kumagai and Oba) uses a static permittivity of 27 to 160 by axis. Across a direct gap of only 0.47 eV that permittivity may be too large, and so the correction too small. It may also be unconverged. Of the structures in PBEsol, 4 began from random distortions on the reported site, at a charge of +1. Where PBEsol left other forms near the best there, the lowest few were relaxed in r²SCAN+rVV10 too. That stage found no clearly lower state that is counted. Each of three sites of Te had its own search through the charges. The numbers here are for the site Te2, on which the defect costs least in r²SCAN+rVV10, to within 0.05 eV, at a charge of +1. Of the four sites that Te has, only three were calculated.", "At a charge of −1 the extra electrons spread widely from each of the search's usual starting structures that settled in PBEsol, whose conduction band lies too low. So four distorted starting structures were relaxed again at a k-point where that band lies 0.32 eV higher. None gave a settled structure with those electrons localised in the gap. A DX centre isn't ruled out.", "The levels on the other sites are only for information, and are from r²SCAN+rVV10's energies in the first supercell, counted from HSE06's valence-band top. On Te1 it costs 0.03 eV more in mid-gap, and has (+1/0) shallow, under 0.01 eV from the conduction-band bottom by a hydrogen-like model. On Te4 it costs 0.14 eV more in mid-gap, and has (+1/0) shallow, under 0.01 eV from the conduction-band bottom by a hydrogen-like model.", "Only the nearest neighbours are listed, so longer bonds may be left out.", "An element's sites are numbered in the order in which the structure lists them.", "Every value leaves out spin–orbit coupling, which in r²SCAN+rVV10 narrows the host's gap by 0.35 eV (78%).", "The host was relaxed with its symmetry kept. On a coarser k-mesh that both codes took, VASP's gap with the supercell's PAW files differs from our DFT code's in HSE06 by −0.069 eV (−11.4%), and in DD-RSH-CAM by −0.055 eV (−11.9%). The conduction-band bottom is set by our DFT code's gap, so depths below it from VASP's cells would change by as much against VASP's own.", "DD-RSH-CAM's share of exact exchange comes from the electronic permittivity in r²SCAN, and wasn't made self-consistent. Fitted to the screening in the random-phase approximation on r²SCAN's bands, its inverse range is 1.17 Å⁻¹.", "Spin–orbit coupling closes the host's gap in r²SCAN, or nearly does, and may invert its bands, so that gap's change may understate how far the edges move.", "The search can still miss a lower structure. In 91 settled defects of a random sample, twelve further random starting structures at each charge that they held lowered the least energy at some Fermi level by over 0.1 eV in 11, in r²SCAN's first supercell. The median of those falls was 0.4 eV (17% of the gap), and the largest 1.9 eV. Counting unstable charges too, 27 of 424 states fell by over 0.1 eV. This record's values include no such further random structures.", "To scale any error here, 0.1 eV is 17% of this crystal's gap in HSE06. The tests and other runs of ours that the methods' notes cite mostly used earlier builds of the programs."], "on r²SCAN+rVV10": ["Aligned by the mean electrostatic potential, HSE06's valence-band top lies 0.16 eV below r²SCAN+rVV10's, and its conduction-band bottom 0.01 eV above r²SCAN+rVV10's, whose gap is 0.44 eV with the supercell's settings. Unless it is said below, a deep level stays put while those edges move, so its depth changes by that edge's shift.", "With r²SCAN+rVV10, VASP also relaxed the states that are stable or nearly so in a larger supercell, of 100 atoms whose images lie 15.1 Å apart, and corrected them likewise. That changed their energies by +0.05 eV at +1. In that cell they and the perfect crystal were last relaxed with four k-points in place of one, which by itself changed their energies by up to 0.01 eV. The results include those changes, while the structures are the first cell's. Any other charge takes the change of the nearest one that was repeated. Counting from the valence-band top, the first cell alone gave (+1/0) shallow, under 0.01 eV from the conduction-band bottom by a hydrogen-like model.", "The level (+1/0) is shallow: no deeper state of its electron was found by a search that began in PBEsol, and a hydrogen-like model with a calculated band mass of 0.17 free-electron masses binds it by under 0.01 eV.", "At a charge of +1, it has 4 Bi at 3.27 Å and 2 Sb at 3.33 Å, where Te had 2 Sb at 3.21 Å and 4 Bi at 3.23 Å.", "These energies put the crystal 2 meV per atom above its competing phases of other formulas, which is within the functional's error, so it is taken as level with them, which narrows the chemical potentials' range or fixes them.", "Br₂ is taken as no richer than at 1000 K and 1 bar, and all else is at 0 K.", "The chemical potentials rest on energies at 0 K in r²SCAN+rVV10, by our DFT code, of the elements, the host and any competing phases, each relaxed within its symmetry and searched for lower magnetic states in small cells. Those phases were picked from lists of known and predicted crystals by earlier calculations and learned potentials' estimates, so one may have been missed. Unmeasured cells that seem to be only the host with a little of the guest weren't counted."], "on HSE06": ["Our DFT code then relaxed the perfect cell and two of the defect's structures in HSE06, on the same lattice but without dispersion forces. The perfect cell's atoms moved by up to 0.05 Å, which gained 0.05 eV, and the defect's structures were given the same moves beforehand. The valence-band top and the gap of 0.63 eV are HSE06's by our DFT code for the crystal's own cell, whose atoms were relaxed likewise, but on a k-mesh and with its symmetry kept. That widened the gap by 0.03 eV.", "At each structure's end our DFT code searched for a lower electronic state, with the net spin free. The atoms were held in that search, so it can miss a state that is lower only once they have moved. For the states that count it found none more than 0.03 eV lower.", "With r²SCAN+rVV10, VASP also relaxed the states that are stable or nearly so in a larger supercell, of 100 atoms whose images lie 15.1 Å apart, and corrected them likewise. That changed their energies by +0.05 eV at +1. In that cell they and the perfect crystal were last relaxed with four k-points in place of one, which by itself changed their energies by up to 0.01 eV. HSE06 wasn't run in that cell, and its energies at those charges are given the same changes. Any other charge takes the change of the nearest one that was repeated.", "As the Fermi level rises through the gap, the defect's charge goes from +1 to 0. (+1/0) is shallow: no deeper state of its electron was found, and a hydrogen-like model with a calculated band mass of 0.17 free-electron masses binds it by under 0.01 eV. No negative state was found to be stable in the gap.", "Counting from the valence-band top, the study from r²SCAN+rVV10's energies, in HSE06's gap of 0.60 eV on r²SCAN's structure, has (+1/0) shallow, under 0.01 eV from the conduction-band bottom by a hydrogen-like model.", "At a charge of +1, it has 4 Bi at 3.27 to 3.29 Å and 2 Sb at 3.33 Å, where Te had 2 Sb at 3.20 Å and 4 Bi at 3.22 Å.", "In HSE06 some of the charge is in a band at a charge of 0, so that state is left out.", "The defect's own relaxation in HSE06 gained 0.01 eV at +1.", "These further numbers aren't settled. A state at a charge of 0 isn't counted, since some of the charge is in a band. If it is counted, then by HSE06's own states, at +1 and 0, (+1/0) lies 0.17 eV inside the conduction band. The energy of so spread an electron depends on the cell. At its one k-point, the perfect crystal's lowest empty level lies 0.26 eV above the conduction-band bottom, and the electron gains up to 0.08 eV by exchange with itself.", "A shallow level's depth isn't the hybrid's own, since the model takes the mass and permittivity that the study in r²SCAN used."], "on DD-RSH-CAM": ["Our DFT code then relaxed the perfect cell and two of the defect's structures in DD-RSH-CAM, on the same lattice but without dispersion forces. The perfect cell's atoms moved by up to 0.02 Å, which gained 0.00 eV, and the defect's structures were given the same moves beforehand. The valence-band top and the gap of 0.47 eV are DD-RSH-CAM's by our DFT code for the crystal's own cell, whose atoms were relaxed likewise, but on a k-mesh and with its symmetry kept. That widened the gap by 0.01 eV. DD-RSH-CAM's share of exact exchange falls from 100% at short range to 3% at long range, which is the inverse of the crystal's electronic permittivity, and is half way between at 0.4 Å.", "At each structure's end our DFT code searched for a lower electronic state, with the net spin free. The atoms were held in that search, so it can miss a state that is lower only once they have moved. For the states that count it found none more than 0.03 eV lower.", "With r²SCAN+rVV10, VASP also relaxed the states that are stable or nearly so in a larger supercell, of 100 atoms whose images lie 15.1 Å apart, and corrected them likewise. That changed their energies by +0.05 eV at +1. In that cell they and the perfect crystal were last relaxed with four k-points in place of one, which by itself changed their energies by up to 0.01 eV. DD-RSH-CAM wasn't run in that cell, and its energies at those charges are given the same changes. Any other charge takes the change of the nearest one that was repeated.", "As the Fermi level rises through the gap, the defect's charge goes from +1 to 0. (+1/0) is shallow: no deeper state of its electron was found, and a hydrogen-like model with a calculated band mass of 0.17 free-electron masses binds it by under 0.01 eV. No negative state was found to be stable in the gap.", "Counting from the valence-band top, the study from r²SCAN+rVV10's energies, in HSE06's gap of 0.6 eV, has (+1/0) shallow, under 0.01 eV from the conduction-band bottom by a hydrogen-like model.", "At a charge of +1, it has 4 Bi at 3.28 Å and 2 Sb at 3.34 Å, where Te had 2 Sb at 3.21 Å and 4 Bi at 3.23 Å.", "In DD-RSH-CAM some of the charge is in a band at a charge of 0, so that state is left out.", "The defect's own relaxation in DD-RSH-CAM gained 0.00 eV at +1.", "These further numbers aren't settled. A state at a charge of 0 isn't counted, since some of the charge is in a band. If it is counted, then by DD-RSH-CAM's own states, at +1 and 0, (+1/0) lies 0.17 eV inside the conduction band. The energy of so spread an electron depends on the cell. At its one k-point, the perfect crystal's lowest empty level lies 0.25 eV above the conduction-band bottom, and the electron gains up to 0.06 eV by exchange with itself.", "A shallow level's depth isn't the hybrid's own, since the model takes the mass and permittivity that the study in r²SCAN used."]}, "run_times": ["HSE06 single point, with a search for lower states, in our DFT code (50 atoms): 13 s on one H100.", "HSE06 relaxation, with a search for lower states, in our DFT code, 3 runs (50 atoms): 161 to 411 s each on 8 vCPUs (AMD EPYC, Intel Xeon).", "HSE06 band edges of the host in our DFT code (10 atoms): 12 s on 16 vCPUs (AMD EPYC).", "HSE06 relaxation of the host's own cell in our DFT code (10 atoms): 47 s on 8 vCPUs (AMD EPYC).", "HSE06 band edges of the host in our DFT code (10 atoms): 24 s on 8 vCPUs (AMD EPYC).", "DD-RSH-CAM single point, with a search for lower states, in our DFT code (50 atoms): 219 s on 8 vCPUs (AMD EPYC).", "DD-RSH-CAM relaxation, with a search for lower states, in our DFT code, 3 runs (50 atoms): 155 to 658 s each on 8 vCPUs (AMD EPYC, Intel Xeon).", "DD-RSH-CAM band edges of the host in our DFT code (10 atoms): 14 s on 16 vCPUs (AMD EPYC).", "DD-RSH-CAM relaxation of the host's own cell in our DFT code (10 atoms): 58 s on 8 vCPUs (AMD EPYC).", "DD-RSH-CAM band edges of the host in our DFT code (10 atoms): 74 s on 8 vCPUs (Intel Xeon).", "HSE06 single point of a reference in our DFT code, 2 runs (3 to 4 atoms): 9 to 22 s each on 8 vCPUs (AMD EPYC).", "r²SCAN+rVV10 single point, with a search for lower states, in our DFT code, 2 runs (50 atoms): 52 to 138 s each on 8 vCPUs (AMD EPYC, Intel Xeon).", "r²SCAN+rVV10 single point of a reference in our DFT code, 2 runs (3 to 4 atoms): 5 to 7 s each on 8 vCPUs (AMD EPYC, Intel Xeon)."]}